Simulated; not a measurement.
{"formula": "LaAl3", "space_group": "P6_3/mmc", "property": "a structure, formation energy and energy above competing phases from up to four learned potentials", "method": {"name": "a look by learned potentials, starting from the crystal as relaxed in r²SCAN", "program": "UPET 0.3.1; MACE 0.3.16; ASE 3.30", "run_in": "the learned potential PET-MAD", "as_run": ["Learned potentials relaxed the crystal again, with its symmetry kept, so the structure and all values here come from their relaxations and not from DFT's. They give no moments and no gap. This is PET-MAD's structure."], "in_general": "Up to four learned potentials, and not DFT, relax the crystal, its elements and its likeliest competing phases: PET-MAD 1.6 and PET-OMATPES, which learned r²SCAN, and PET-OMat and MACE-MPA-0, which learned PBE. The first that suits it gives the values. None has dispersion or tells magnetic orders apart. For nine in ten dense, nonmagnetic crystals, volume was within 1% of r²SCAN's, and energy above competing phases within 25 meV per atom. ASE relaxes each structure, and our own scripts compare their energies. A gas is taken as a solid, with a fixed correction to r²SCAN's gas in the potentials that learned that functional."}, "notes": ["potential | learned from | space group | volume (Å³ per atom) | formation energy (eV per atom) | height above the lowest mixture (meV per atom)", "Fixed settings of the potentials' relaxations of a crystal and its competing phases, unless a run says otherwise: BFGS moves the atoms and the cell together, in steps of up to 0.15 Å, until the forces are under 0.003 eV/Å or ten energies in a row lie within 0.04 meV per atom. It stops after 300 steps, or fewer in a cell of over 20 atoms, and has then settled only if its energy moved by under 2 meV per atom in the last fifth of those steps."], "values": {"volume_in_a_learned_potential_at_its_own_relaxed_structure_in_Å³_per_atom": 22.48, "formation_energy_in_a_learned_potential_at_its_own_relaxed_structures_in_eV_per_atom": -0.5, "energy_above_competing_phases_in_a_learned_potential_at_its_own_relaxed_structures_in_meV_per_atom": -32}, "structure": {"cell": {"a": 6.732, "c": 4.57}, "sites": [["La", "2c", "1/3", "2/3", 0.25], ["Al", "6h", 0.8638, 0.7276, 0.25]], "relaxed_in": "r²SCAN", "starting_structure": "a calculated one from the Materials Project"}, "notes_on_the_results": {"notes": ["Learned potentials relaxed the crystal again, with its symmetry kept, so the structure and all values here come from their relaxations and not from DFT's. They give no moments and no gap. This is PET-MAD's structure.", "Relaxed LaAl₃: space group P6_3/mmc, 8 atoms in the primitive cell, 22.48 Å³ per atom, 4.06 g/cm³", "{\"group\": \"P6_3/mmc\", \"cell\": {\"a\": 6.723, \"c\": 4.595}, \"sites\": [[\"La\", \"2c\", \"1/3\", \"2/3\", 0.25], [\"Al\", \"6h\", 0.8633, 0.7266, 0.25]]}", "Neighbours: La has 12 Al (6 at 3.24 and 6 at 3.38 Å) [distorted anticuboctahedron]. Al has 6 Al (2 at 2.76 and 4 at 2.79 Å) and 4 La (2 at 3.24 and 2 at 3.38 Å).", "PET-MAD | r²SCAN | P6_3/mmc | 22.48 | −0.500 | −32", "PET-OMATPES | r²SCAN | P6_3/mmc | 22.47 | −0.478 | −25", "PET-OMat | PBE | P6_3/mmc | 22.26 | −0.451 | −21", "MACE-MPA-0 | PBE | P6_3/mmc | 22.15 | −0.451 | −21", "Each potential's energies are on its own scale. It relaxed the elements too, and the listed phases that were likeliest to compete: 8 compounds of other formulas. In PET-MAD the energy above these competing phases is −32 meV per atom, which is the height above the mixture.", "In PET-MAD, the lowest mixture is 62% LaAl₄ (from the Materials Project, space group I4/mmm) and 38% LaAl₂ (structure by analogy, space group P6/mmm), by atoms. In PET-OMATPES, PET-OMat and MACE-MPA-0, it is 70% La₃Al₁₁ (from the Materials Project, space group Immm) and 30% LaAl₂ (from the Materials Project, space group Fd-3m), by atoms.", "Relaxing the crystal took 10 steps in PET-MAD, 7 steps in PET-OMATPES (from PET-MAD's result), 12 steps in PET-OMat and 11 steps in MACE-MPA-0."]}, "run_times": {"this_calculation": ["The learned potentials MACE-MPA-0, PET-MAD, PET-OMat and PET-OMATPES, relaxation in each, 13 runs: from 16 s (1 atom) to 46 s (6 atoms) on 4 vCPUs, summing to 7.0 min."]}}